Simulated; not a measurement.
{"formula": "CaCu2Al9", "space_group": "I4_1/amd", "property": "plasma frequency and Fermi velocity", "method": {"name": "r²SCAN", "program": "The DFT code and BoltzTraP2 26.3.1", "known_error": "In our tests on 28 metals, its plasma frequencies missed the measured ones by 13% in the median and were mostly too high, most of all in the magnets Fe and FeSn, at 1.7 and 2.6 times the measured."}, "notes": ["BoltzTraP2 interpolated the bands from 2376 irreducible k-points. The sums over the Fermi surface are at 300 K, without spin–orbit coupling. The plasma frequency is Drude's, unscreened. All electrons are taken to have one mean free path λ, which isn't calculated. Correlations that make electrons heavier are left out."], "structure": {"origin_choice": 2, "cell": {"a": 10.66, "c": 7.057}, "sites": [["Ca", "4a", 0, 0.75, 0.125], ["Cu", "8d", 0, 0, 0.5], ["Al", "4b", 0, 0.25, 0.375], ["Al", "32i", 0.1231, 0.0498, 0.1841]], "relaxed_in": "r²SCAN", "starting_structure": "a calculated one from the Alexandria database"}, "values": {"plasma_frequency_eV": 4.54, "rms_fermi_velocity_1e5_m_per_s": 5.83, "resistivity_times_mean_free_path_1e-16_ohm_m2": 15.3, "lowest_plasma_frequency_eV": 3.86, "highest_plasma_frequency_eV": 5.65, "resistivity_times_mean_free_path_along_best_axis_1e-16_ohm_m2": 10.4, "resistivity_times_mean_free_path_along_worst_axis_1e-16_ohm_m2": 20.0}, "ground_state": {"method": "r²SCAN", "program": "dft", "energy_above_hull_meV_per_atom": 67, "magnetic_order": "none"}, "notes_on_the_results": {"notes": ["The plasma frequency is 3.86 eV in the ab plane and 5.65 along c, with a root mean square of 4.54. On their own k-mesh, these sums have 0.39 states per eV and atom at the Fermi level.", "The resistivity times λ is 20.0 × 10⁻¹⁶ Ω m² in the ab plane and 10.4 along c, with a harmonic mean of 15.3."]}, "run_times": {"this_property": ["r²SCAN single point with band energies, 13 runs (24 atoms, 108 k-points): from 18 s (bands at 320 k-points) to 79 s (bands at 792 k-points) on 16 vCPUs, summing to 7.3 min.", "BoltzTraP2, band interpolation and Boltzmann transport, 6 runs (24 atoms, 9 bands): from 3 s (29 irreducible k-points) to 52 s (2,376 irreducible k-points) on 4 vCPUs (AMD EPYC), summing to 88 s.", "Together these used 2.1 vCPU-hours."]}}